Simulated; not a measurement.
{"material": "amorphous SiO₂/largely crystalline HfO₂ with an oxide layer of 75% Pa and 25% Nb", "family": "dipole layers between amorphous silica and largely crystalline hafnia", "design": {"dopant": "Nb", "codopant": "Pa", "share": 75}, "added_cations_1e14_per_cm2": {"Nb": 1.81, "Pa": 5.44}, "method": "Learned potentials made this structure. NEP89 quenched the two films, and PET-MAD relaxed them, and then, with every mass set to 25 u, melted the middle of the stack at 5000 K, held it at 3200 K for 4.5 ps, cooled it to 1400 K in 9 ps and then to 100 K, and relaxed it. r²SCAN at 500 eV (PAW, Γ point, dipole correction) then relaxed it for up to 12 steps, towards 0.12 eV/Å. Atoms tagged 0 stayed where the potentials put them, and those tagged 2 moved as one body. The undoped stacks' and crystalline oxides' values were calculated beforehand in the DFT code, with the same PAW files. A threshold shift is the vacuum step of a blank, which is the same stack with a layer of HfO₂, less this stack's.", "check_against_measurements": "This method missed its check: for six elements, differences between mean shifts were 0.32 V off, where 0.25 was allowed and predicting no change gives 0.44. That supports a large change's direction, and not its size. The other quantities are unchecked. No measured shift was compared for Nb. No measured shift was compared for Pa.", "limits": "There is no silicon channel, gate metal or fixed charge, and the layer was put at the interface by hand. The potentials have no explicit long-range electrostatics. PET-MAD's energies favour large dipoles more than r²SCAN's do, so it probably exaggerates differences between layers. The slab's free faces can set its gap. The melt's height is fixed by an assumed volume for each oxide, which the added thickness mostly repeats.", "note": "This is one small glass. Its step scatters from glass to glass by 0.6 to 1.2 V, depending on the layer, so only the mean of many is a prediction. A state's shares are as the DFT code divides it among the atoms, and another division would give other shares.", "zero_of_the_shifts": "The blank only adds HfO₂ to HfO₂, which should shift nothing, yet its vacuum step lies 0.26 ± 0.05 V from that of the stack with no layer, for an unknown cause. So the zero of these shifts is unsure by about that much, and those from the blank were mostly more negative than the measured ones. This layer's mean shift is negative from the blank and positive from the stack with no layer, so the calculation doesn't show which way it moves a threshold.", "threshold_shift_of_all_cells_V": {"mean": -0.155, "standard_error": 0.06, "cells": 128, "mean_from_the_stack_with_no_layer": 0.11}, "r2SCAN": {"vacuum_step_hafnia_less_silica_eV": -1.516, "slab_gap_eV": 3.178, "highest_filled_state_shares": {"O": 0.94, "Si": 0.0, "Hf": 0.04, "Pa": 0.02, "Nb": 0.0}, "lowest_empty_state_shares": {"O": 0.11, "Si": 0.0, "Hf": 0.0, "Pa": 0.88, "Nb": 0.0}, "threshold_shift_V": -0.043, "largest_force_left_eV_per_angstrom": 0.102, "dopants": {"Nb": {"effective_coordination_number": 4.39, "oxygen_bond_angstrom": 1.897, "share_of_its_oxygens_on_Si": 0.3, "share_of_its_oxygens_on_Hf": 0.4}, "Pa": {"effective_coordination_number": 5.72, "oxygen_bond_angstrom": 2.184, "share_of_its_oxygens_on_Si": 0.34, "share_of_its_oxygens_on_Hf": 0.45}}, "Si_O_Si_bridges": 42, "oxygens_on_one_Si": 12, "O_O_bonds": 0}, "structure_from_the_learned_potentials": {"cell_angstrom": [10.5, 10.5, 30.0], "elements": "O O Si O O O O Si Si O O Si O O O Si O O Si Si Si O O Si O O O Si O O Si Si O O O O O Si Si O O O Si Si O O Si O O Si O O O O O O O O O Si O Si Si O O O O Si Si O O Si O Hf O Hf O Hf Hf O O Hf Hf O O O O Hf O O O O O O O Hf O Hf O Hf O Hf O O Hf O O Hf O O O Hf O Hf O O O O O Hf O O O Hf O O O O Hf Hf O Hf Hf Hf O O O Hf O O O O O Hf Pa O O O O Pa O O Pa O O O O Pa O O Pa O O O Nb O Nb O Pa O O O", "tags": "0111010001010011100100100000110011000100101011101110101000011010111101111122111211212222112221121111121221112222222211111211121212211212222112221111111111111111111111111111", "positions_angstrom": [[2.293, 9.936, 7.309], [5.503, 2.525, 12.055], [2.754, 5.136, 12.531], [1.179, 4.991, 12.783], [10.026, 10.475, 7.515], [9.288, 8.318, 10.998], [7.614, 9.796, 6.206], [3.198, 8.731, 6.715], [0.568, 2.601, 8.782], [8.763, 0.988, 14.793], [9.346, 1.275, 5.418], [3.88, 2.483, 12.111], [1.461, 1.271, 8.79], [9.196, 4.045, 5.549], [3.435, 2.775, 10.556], [6.29, 6.207, 9.932], [6.742, 10.374, 16.16], [6.15, 9.936, 8.361], [1.002, 10.329, 8.209], [6.406, 3.839, 11.698], [3.392, 6.002, 7.591], [3.493, 7.612, 7.868], [3.431, 3.751, 12.999], [0.441, 7.893, 5.915], [5.853, 1.203, 6.4], [0.282, 7.858, 7.556], [1.754, 5.787, 7.658], [6.083, 5.442, 6.857], [7.819, 6.266, 10.506], [5.299, 0.009, 10.663], [0.398, 6.431, 8.367], [9.341, 2.633, 6.338], [5.705, 4.832, 10.602], [6.942, 3.444, 15.851], [2.081, 8.043, 5.643], [0.166, 2.857, 7.24], [4.703, 9.292, 6.233], [2.965, 4.157, 9.827], [6.062, 10.117, 6.745], [10.09, 9.16, 5.334], [7.192, 7.96, 12.472], [6.029, 2.026, 8.86], [0.735, 8.64, 13.542], [9.2, 10.286, 6.109], [0.827, 9.436, 9.58], [1.445, 3.834, 9.336], [9.574, 1.852, 13.644], [9.614, 5.577, 7.771], [7.802, 0.692, 10.1], [2.04, 0.888, 13.973], [9.816, 2.382, 9.781], [6.267, 6.156, 8.3], [1.101, 7.378, 14.496], [4.55, 5.86, 6.39], [3.215, 1.203, 12.858], [10.116, 6.56, 5.403], [7.469, 5.895, 6.084], [5.995, 3.833, 6.861], [8.076, 2.392, 7.318], [6.304, 0.562, 9.52], [2.242, 1.42, 15.463], [9.087, 5.544, 6.194], [8.616, 1.943, 10.761], [3.85, 4.76, 8.561], [1.152, 8.342, 11.99], [3.256, 2.801, 17.473], [2.949, 5.347, 10.932], [0.351, 8.281, 10.59], [6.465, 2.39, 7.343], [7.75, 3.282, 11.013], [0.537, 6.788, 9.91], [8.406, 7.157, 11.727], [6.785, 4.637, 20.99], [8.226, 10.306, 20.334], [4.735, 0.594, 22.657], [8.227, 1.856, 24.236], [5.624, 8.63, 18.229], [1.406, 10.417, 20.155], [4.577, 5.338, 20.433], [6.473, 3.007, 24.665], [6.848, 1.652, 20.604], [7.362, 7.514, 17.875], [9.973, 4.442, 23.134], [9.891, 2.631, 16.749], [4.734, 5.844, 22.651], [9.98, 0.566, 24.61], [1.223, 0.599, 22.652], [4.729, 7.104, 24.233], [5.542, 7.553, 10.48], [10.094, 9.786, 20.952], [9.982, 8.257, 24.663], [8.23, 8.572, 22.85], [4.732, 8.571, 22.844], [6.388, 9.625, 21.068], [3.986, 9.639, 15.832], [4.728, 1.856, 24.236], [4.684, 4.832, 15.538], [4.787, 8.724, 20.201], [8.903, 5.468, 16.012], [8.282, 3.075, 20.472], [9.714, 9.108, 13.735], [1.224, 1.857, 24.235], [5.796, 1.793, 17.512], [1.224, 3.323, 22.843], [1.226, 7.107, 24.23], [3.804, 5.448, 18.532], [1.193, 0.786, 18.397], [9.896, 4.709, 17.678], [6.483, 0.566, 24.608], [4.727, 3.318, 22.841], [2.976, 5.814, 24.595], [9.98, 9.694, 23.136], [8.222, 5.85, 22.652], [2.975, 4.437, 23.131], [8.224, 3.322, 22.845], [1.218, 5.847, 22.65], [4.556, 0.165, 19.248], [2.833, 4.457, 21.059], [6.049, 6.926, 20.276], [5.1, 10.374, 17.264], [4.906, 3.367, 19.713], [2.977, 8.254, 24.661], [8.288, 3.445, 18.536], [4.702, 1.588, 20.602], [5.831, 7.512, 14.856], [6.478, 5.814, 24.609], [9.964, 1.955, 20.598], [6.477, 8.256, 24.666], [1.138, 3.232, 20.548], [6.482, 9.689, 23.139], [8.235, 0.599, 22.654], [1.386, 2.216, 17.086], [7.973, 6.444, 20.637], [6.476, 4.441, 23.135], [8.522, 5.994, 18.809], [9.974, 3.008, 24.663], [2.977, 0.565, 24.603], [8.228, 7.104, 24.237], [2.976, 3.006, 24.661], [3.134, 9.692, 21.069], [8.227, 8.127, 16.234], [1.229, 8.574, 22.839], [9.973, 5.815, 24.605], [2.98, 9.69, 23.136], [10.409, 5.306, 14.408], [3.494, 7.141, 20.21], [9.387, 3.429, 13.92], [0.644, 1.506, 13.471], [0.885, 3.608, 18.668], [7.936, 1.826, 16.893], [8.177, 8.319, 19.692], [3.426, 6.278, 13.442], [3.609, 7.865, 14.796], [0.881, 4.53, 16.099], [9.784, 4.52, 21.001], [1.852, 9.745, 14.033], [8.307, 0.428, 18.476], [7.715, 9.315, 14.516], [6.388, 5.891, 17.205], [9.086, 6.339, 12.947], [4.897, 3.914, 17.421], [1.816, 8.742, 18.996], [6.399, 10.164, 13.19], [6.613, 4.704, 13.06], [5.586, 9.002, 11.809], [4.105, 8.73, 12.75], [2.313, 7.019, 18.509], [2.559, 1.765, 20.576], [6.671, 5.453, 15.031], [9.009, 1.371, 12.204], [2.925, 7.253, 16.772], [0.703, 6.183, 18.408]]}, "structure_after_r2SCAN": {"cell_angstrom": [10.5, 10.5, 30.0], "elements": "O O Si O O O O Si Si O O Si O O O Si O O Si Si Si O O Si O O O Si O O Si Si O O O O O Si Si O O O Si Si O O Si O O Si O O O O O O O O O Si O Si Si O O O O Si Si O O Si O Hf O Hf O Hf Hf O O Hf Hf O O O O Hf O O O O O O O Hf O Hf O Hf O Hf O O Hf O O Hf O O O Hf O Hf O O O O O Hf O O O Hf O O O O Hf Hf O Hf Hf Hf O O O Hf O O O O O Hf Pa O O O O Pa O O Pa O O O O Pa O O Pa O O O Nb O Nb O Pa O O O", "tags": "0111010001010011100100100000110011000100101011101110101000011010111101111122111211212222112221121111121221112222222211111211121212211212222112221111111111111111111111111111", "positions_angstrom": [[2.293, 9.936, 7.309], [5.624, 2.594, 12.042], [2.923, 5.255, 12.501], [1.353, 5.051, 12.798], [10.026, 10.475, 7.515], [9.341, 8.382, 10.981], [7.614, 9.796, 6.206], [3.198, 8.731, 6.715], [0.568, 2.601, 8.782], [8.908, 1.104, 14.735], [9.346, 1.275, 5.418], [4.006, 2.58, 12.1], [1.461, 1.271, 8.79], [9.196, 4.045, 5.549], [3.5, 2.83, 10.568], [6.334, 6.271, 9.927], [6.982, 10.582, 16.143], [6.15, 9.936, 8.361], [1.002, 10.329, 8.209], [6.501, 3.928, 11.69], [3.392, 6.002, 7.591], [3.493, 7.612, 7.868], [3.627, 3.882, 12.979], [0.441, 7.893, 5.915], [5.853, 1.203, 6.4], [0.282, 7.858, 7.556], [1.754, 5.787, 7.658], [6.083, 5.442, 6.857], [7.864, 6.344, 10.508], [5.291, 0.055, 10.647], [0.398, 6.431, 8.367], [9.341, 2.633, 6.338], [5.743, 4.922, 10.633], [7.079, 3.806, 15.892], [2.081, 8.043, 5.643], [0.166, 2.857, 7.24], [4.703, 9.292, 6.233], [2.972, 4.18, 9.827], [6.062, 10.117, 6.745], [10.09, 9.16, 5.334], [7.276, 8.069, 12.482], [6.029, 2.026, 8.86], [0.844, 8.722, 13.505], [9.2, 10.286, 6.109], [0.877, 9.43, 9.566], [1.452, 3.826, 9.363], [9.71, 1.932, 13.549], [9.614, 5.577, 7.771], [7.794, 0.702, 10.111], [2.128, 0.968, 13.887], [9.816, 2.368, 9.756], [6.267, 6.156, 8.3], [1.249, 7.468, 14.45], [4.55, 5.86, 6.39], [3.35, 1.305, 12.857], [10.116, 6.56, 5.403], [7.469, 5.895, 6.084], [5.995, 3.833, 6.861], [8.076, 2.392, 7.318], [6.307, 0.574, 9.504], [2.234, 1.56, 15.358], [9.087, 5.544, 6.194], [8.606, 1.981, 10.724], [3.85, 4.76, 8.561], [1.215, 8.369, 11.96], [3.46, 3.102, 17.204], [3.004, 5.408, 10.89], [0.399, 8.29, 10.572], [6.465, 2.39, 7.343], [7.801, 3.362, 10.928], [0.542, 6.786, 9.913], [8.461, 7.235, 11.723], [7.042, 4.927, 20.906], [8.474, 10.572, 20.249], [4.991, 0.902, 22.566], [8.483, 2.163, 24.145], [5.8, 8.906, 18.136], [1.665, 10.698, 20.085], [4.844, 5.611, 20.344], [6.729, 3.314, 24.574], [7.088, 1.941, 20.538], [7.498, 7.748, 17.824], [10.229, 4.749, 23.043], [10.065, 2.795, 16.674], [4.99, 6.151, 22.561], [10.236, 0.873, 24.519], [1.48, 0.907, 22.562], [4.985, 7.411, 24.142], [5.61, 7.636, 10.467], [10.346, 10.076, 20.865], [10.238, 8.564, 24.572], [8.486, 8.879, 22.759], [4.988, 8.878, 22.754], [6.625, 9.911, 20.974], [4.166, 9.849, 15.747], [4.984, 2.164, 24.145], [4.935, 5.191, 15.424], [5.031, 9.018, 20.114], [9.108, 5.622, 15.92], [8.53, 3.348, 20.396], [9.837, 9.213, 13.714], [1.48, 2.164, 24.144], [5.992, 2.057, 17.384], [1.48, 3.631, 22.753], [1.482, 7.414, 24.139], [4.048, 5.708, 18.45], [1.46, 1.052, 18.329], [10.109, 4.96, 17.644], [6.74, 0.873, 24.517], [4.983, 3.625, 22.75], [3.232, 6.122, 24.504], [10.236, 10.001, 23.046], [8.479, 6.157, 22.562], [3.231, 4.744, 23.04], [8.48, 3.63, 22.755], [1.474, 6.154, 22.559], [4.79, 0.463, 19.143], [3.09, 4.75, 20.973], [6.324, 7.203, 20.13], [5.279, 10.638, 17.148], [5.142, 3.648, 19.594], [3.233, 8.561, 24.57], [8.517, 3.696, 18.449], [4.952, 1.881, 20.507], [5.917, 7.746, 14.744], [6.734, 6.122, 24.518], [10.223, 2.271, 20.556], [6.733, 8.563, 24.576], [1.398, 3.525, 20.477], [6.739, 9.997, 23.048], [8.491, 0.906, 22.564], [1.575, 2.472, 16.999], [8.261, 6.718, 20.542], [6.732, 4.748, 23.045], [8.746, 6.273, 18.695], [10.231, 3.315, 24.572], [3.233, 0.872, 24.513], [8.485, 7.411, 24.146], [3.232, 3.313, 24.57], [3.401, 9.998, 20.985], [8.257, 8.211, 16.077], [1.485, 8.881, 22.748], [10.23, 6.123, 24.514], [3.236, 9.997, 23.045], [10.58, 5.407, 14.354], [3.765, 7.409, 20.149], [9.62, 3.504, 13.869], [0.743, 1.496, 13.266], [1.082, 3.836, 18.596], [8.129, 2.078, 16.776], [8.415, 8.602, 19.586], [3.561, 6.447, 13.362], [3.713, 8.029, 14.764], [1.059, 4.719, 16.08], [10.0, 4.857, 20.9], [1.982, 9.82, 13.988], [8.523, 0.76, 18.426], [7.82, 9.512, 14.423], [6.566, 6.131, 17.142], [9.15, 6.442, 12.962], [5.118, 4.189, 17.292], [2.083, 9.003, 18.943], [6.472, 10.302, 13.138], [6.783, 4.782, 13.041], [5.639, 9.084, 11.79], [4.152, 8.875, 12.72], [2.54, 7.262, 18.491], [2.808, 2.062, 20.481], [6.886, 5.755, 14.931], [9.001, 1.451, 12.183], [3.081, 7.485, 16.724], [0.931, 6.417, 18.426]]}, "run_times": ["melt and quench of 2 cells with the learned potential PET-MAD, 64 runs (172 atoms): 2,257 to 5,533 s each on 4 vCPUs (AMD EPYC, Intel Xeon).", "r²SCAN relaxation, 128 runs (172 atoms): 308 to 2,374 s each on 16 vCPUs (AMD EPYC, Intel Xeon).", "HSE06 single point, 4 runs (172 atoms): 555 to 691 s each on 16 vCPUs (AMD EPYC)."]}